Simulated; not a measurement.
{"step": "RuCl4* + SiCl3* → RuCl3* + SiCl4*", "face": "CsCl-type RuSi(110)", "about": "Part of a network of reactions for the thermal atomic layer deposition of RuSi on itself. The slab was cut from the crystal at rev-vdW-DF2's lattice (a = 2.931 Å), and is 6.3 Å thick, with its lowest 50% of atoms held and Ru and Si outermost. In rev-vdW-DF2 it had the lowest surface energy of 8 endings of 5 low-index faces that aren't polar, each in its smallest cell, at chemical potentials midway between those of the film's equilibria with its two neighbouring solids. In rev-vdW-DF2's tests of this slab with Cl, CO and an adatom, a finer k-mesh than the energies' moved an energy of adsorption by up to 0.03 eV (1.5%), a wider cell (where the site was the same) by 0.02 eV (1.1%), and more held layers by 0.04 eV (2.2%), where the percentages are of those energies' mean size. The film is taken to be this form of the crystal, though it may grow in another, or be amorphous.", "method": "Plane-wave PAW DFT in our DFT code. rev-vdW-DF2 made the structures and vibrations, from starts that learned potentials proposed, and r²SCAN+rVV10, optB88-vdW and RPBE are single points on those structures. optB88-vdW is close kin to rev-vdW-DF2, so their agreement shows little, and RPBE has no dispersion, so it binds large fragments too weakly. A star marks what is adsorbed. Each fragment is alone in its cell on a clean face, where a film that grows is crowded and rough. Energies are electronic, with no zero-point energy unless they say so. The slab is Ru32Si32, with its lowest 32 atoms held, in a cell of 0.97 nm² by 25 Å, with a dipole correction. Its k-mesh is 2×2 shifted for structures and 3×3 for energies, which are extrapolated from a Gaussian smearing of 0.2 eV. Each energy had a search for lower electronic states. rev-vdW-DF2's also tested for a magnet, and the other methods have spin only where it found one. Wavenumbers are with the slab held still, so by the reduced mass the stretch of a bond to one of its atoms is too low, by up to about half where that atom is much the lighter. Reactants and products are each at their lowest found, and apart, from runs that aren't among those timed here. For a metal complex that any cycle doses, a whole silane, H2, O2, O3 and N2O, that is only among the forms in which it lands from the gas. Atoms count as bonded within 1.22 times the sum of their covalent radii plus 0.1 Å, and hollows of different stacking aren't told apart.", "search": "The learned potential PET-MAD began 18 scans and 40 guesses with the bonds half made, and refined the lowest, which it also tried at 24 other places. Another learned potential climbed from 32 copies of the lowest tops. DFT tried 1 of the lowest paths, and a lower one may exist. Moves between sites and conformers are taken to be faster than the step. One calculator jumped between all these structures, which is the likely cause of any warning on its trajectory's energy.", "known_errors": ["Against 15 barriers of small molecules on Ru, Rh, Ir and NiAl, derived from measurements (three are those of functionals that match molecular beams, one of them RPBE), the mean absolute error was 0.41 eV (46% of the mean size) in rev-vdW-DF2, 0.50 (55%) in r²SCAN+rVV10, 0.35 (39%) in optB88-vdW and 0.16 (18%) in RPBE. On average rev-vdW-DF2 put the 7 from the gas 0.56 eV (77%) too low, the 5 splittings on the surface 0.29 eV (31%) too low and the 3 recombinations 0.28 eV (22%) too high. In rev-vdW-DF2, 29 differences between them of over 0.2 eV (0.87 on average) were 58% off, and 86% had the right sign. So rev-vdW-DF2 missed our pass mark (0.2 eV and 25%, with differences under 50% off and 85% right in sign). RPBE met it. Trends between faces are barely tested. No measured case had a halogen, a precursor or a large ligand, or was on Mo or a silicide.", "In all 26 whole reactions that were checked against tabulated enthalpies (of metal halides, carbonyls and RuO₄), all four methods put the way from the gaseous precursor to the film too far uphill, by a mean 1.6 to 1.9 eV a molecule (47% to 57% of the mean size). Their spread doesn't show this error, and how it's shared among the steps is unknown.", "A random 162 steps were searched again on PET-MAD alone, about three times as hard and from another seed. In rev-vdW-DF2 its top was over 0.1 eV lower (about 14% of a typical barrier) in 24, and that much higher in 11. Only 10 of the lower ones were converged saddles that lead to the products, and those were at most 0.5 eV lower.", "As a test of the program alone, VASP made r²SCAN+rVV10 single points on the same structures for 1099 steps of smaller fragments without spin. Its barriers differed from our DFT code's by a mean 0.004 eV (0.6% of their mean size), and by at most 0.03."], "outcome": "On the lowest proposed path DFT couldn't converge this step's saddle, so the barrier is only an estimate, which may be too high or too low. The top is no stationary point: DFT relaxed it with its reacting coordinates held where PET-MAD's path was highest, and with springs on any other bond within the adsorbate that was about to part. ", "reaction_energy_eV": {"rev-vdW-DF2": 1.1, "r²SCAN+rVV10": 1.08, "optB88-vdW": 0.98, "RPBE": 0.32, "range": "0.78 eV, 90% of their mean size (0.12 eV without RPBE)", "signs": "agree"}, "in_rev-vdW-DF2": {"apart": {"RuCl4*": "Ru to 2 Ru and 1 Si; Cl to 1 Ru (×4)", "SiCl3*": "Cl to 1 Ru; Si to 1 Ru", "RuCl3*": "Ru to 2 Ru and 2 Si; Cl to 1 Ru (×2)", "SiCl4*": "no bond to the slab"}, "at_the_top": {"bonds_to_the_slab_Å": {"Ru1–Si(s)": [2.32, 2.38], "Ru1–Ru(s)": [2.84, 2.89], "Cl2–Ru(s)": [2.49], "Cl3–Ru(s)": [2.6], "Cl4–Ru(s)": [2.58], "Cl5–Ru(s)": [2.52], "Cl6–Ru(s)": [2.62], "Si7–Si(s)": [2.44], "Cl9–Ru(s)": [2.48]}, "own_bonds_Å": {"Ru1–Cl3": 2.57, "Ru1–Cl4": 2.36, "Ru1–Cl5": 2.34, "Cl2–Si7": 2.53, "Cl6–Si7": 2.19, "Si7–Cl8": 2.07, "Si7–Cl9": 2.3}, "bader_charge_e": -1.9, "bader_charges_e": {"Ru1": 0.1, "Cl2": -0.51, "Cl3": -0.45, "Cl4": -0.44, "Cl5": -0.42, "Cl6": -0.63, "Si7": 1.73, "Cl8": -0.7, "Cl9": -0.58}, "work_function_eV": {"clean": 5.14, "with_it": 5.48}, "d_band_centre_of_the_bonded_atoms_when_clean_eV": -1.33, "moment_of_the_cell_μB": 0.44, "largest_move_of_a_slab_atom_Å": 0.14, "wavenumbers_cm-1": "88i 47 56 69 75 81 86 104 109 120 138 141 147 151 155 163 172 187 192 197 222 231 259 277 299 381 528"}}, "notes": ["SiCl4* is taken as it lands from the gas, with no full bond from its Si to the slab. A form with one may be much lower, and may be the one in which it lands on another face."], "run_times": ["a search for a fragment's poses with the learned potential PET-MAD (69 atoms): 687 s on 16 vCPUs (AMD EPYC).", "a search for a step's saddles with the learned potential PET-MAD (73 atoms): 1,562 s on 16 vCPUs (AMD EPYC).", "rev-vdW-DF2 search for a saddle and its ends in our DFT code, with the learned potential PET-MAD choosing the steps (73 atoms): 3,589 s on 16 vCPUs (AMD EPYC).", "rev-vdW-DF2 relaxation of a slab in our DFT code (64 atoms): 22 s on 16 vCPUs (AMD EPYC).", "rev-vdW-DF2 single point on a slab in our DFT code, with a search for lower electronic states, 3 runs (64 to 73 atoms): 13 to 390 s each on 16 vCPUs (AMD EPYC, Intel Xeon).", "r²SCAN+rVV10 single point on a slab in our DFT code, with a search for lower electronic states, 2 runs (64 to 73 atoms): 79 to 521 s each on 16 vCPUs (AMD EPYC).", "optB88-vdW single point on a slab in our DFT code, with a search for lower electronic states, 2 runs (64 to 73 atoms): 22 to 441 s each on 16 vCPUs (AMD EPYC).", "RPBE single point on a slab in our DFT code, with a search for lower electronic states, 2 runs (64 to 73 atoms): 19 to 185 s each on 16 vCPUs (AMD EPYC).", "searches for saddles and their ends with a learned potential, and not DFT (73 atoms): 25 s on one shared H100.", "rev-vdW-DF2 force constants of an adsorbate by finite differences in our DFT code, 2 runs (73 atoms): 597 to 829 s each on 16 vCPUs (AMD EPYC)."]}